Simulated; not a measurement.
{"fragment": "Al(CH3)3", "formula": "AlC3H9", "covered_by": "Cl*, 6 in the cell, or 5.9 a nm²", "face": "Ru(0001)", "about": "Part of a network of reactions for the thermal atomic layer deposition of Ru on itself. The slab was cut from the crystal at rev-vdW-DF2's lattice (a = 2.711, c = 4.276 Å), and is 6.4 Å thick, with its lowest 50% of atoms held. In rev-vdW-DF2's tests of this slab with Cl, CO and an adatom, a finer k-mesh than the energies' moved an energy of adsorption by up to 0.01 eV (0.5%), a wider cell (where the site was the same) by 0.01 eV (0.6%), and more held layers by 0.07 eV (3.3%), where the percentages are of those energies' mean size.", "method": "Plane-wave PAW DFT in our DFT code. rev-vdW-DF2 made the structures and vibrations, from starts that learned potentials proposed, and r²SCAN+rVV10, optB88-vdW and RPBE are single points on those structures. optB88-vdW is close kin to rev-vdW-DF2, so their agreement shows little. RPBE has no dispersion, so it binds large fragments too weakly, to the slab and to each other. A star marks what is adsorbed. Energies are electronic, with no zero-point energy unless they say so. PET-MAD ran with D3 dispersion. The slab is Ru64, with its lowest 32 atoms held, in a cell of 1.02 nm² by 25 Å, with a dipole correction. Its k-mesh is 2×2 shifted for structures and 3×3 shifted for energies, which are extrapolated from a Gaussian smearing of 0.2 eV. Each energy had a search for lower electronic states. rev-vdW-DF2's also tested for a magnet, and the other methods have spin only where it found one. In a bond or a structure the slab's atoms are marked (s) and the layer's (l), and z is from the slab's highest atom under the layer alone. Atoms count as bonded within 1.22 times the sum of their covalent radii plus 0.1 Å, and hollows of different stacking aren't told apart. Wavenumbers are with the slab held still, so by the reduced mass the stretch of a bond to one of its atoms is too low, by up to about half where that atom is much the lighter. The layer is held still too, so the stretch of a heavy atom's bond to one of its light atoms can be several times too low. The layer's copies are spectators, and whatever the equation names is added to them. Every structure has that same count, which stay whole on the slab but are arranged anew, and its energy is taken against the layer alone, as its own search arranged it, which needn't be the lowest way. What is added can squeeze the spectators into the rest of a small cell, which can cost more than on a wide face at this coverage. Only a metal atom that is added, bare or in a complex, may bond to spectators, and not if one of its ligands is their like. Any other bond to one counts as another species, and so as another step. Whether such a layer would form, or last at a process's temperature, isn't tested here.", "the_layer_alone_in_rev-vdW-DF2": {"copies_by_their_bonds": {"Cl to 3 Ru": 4, "Cl to 2 Ru": 2}}, "known_errors": ["Against 9 binding energies of H, O and small molecules on Ru, Rh and Ir, derived from measurements, the mean absolute error was 0.33 eV (29% of the mean size) in rev-vdW-DF2, 0.49 (43%) in r²SCAN+rVV10, 0.33 (29%) in optB88-vdW and 0.29 (25%) in RPBE. In rev-vdW-DF2, all of them were too strong. RPBE's error is mostly that of NH₃ and two alkanes, which it binds too weakly or not at all. In rev-vdW-DF2, 7 differences between them of over 0.2 eV (0.61 on average) were 25% off, and 100% had the right sign. So rev-vdW-DF2 missed our pass mark (0.2 eV and 25%, with differences under 50% off and 85% right in sign). Trends between faces are barely tested. No measured case had a halogen, a precursor or a large ligand, or was on Mo or a compound.", "In all 26 whole reactions that were checked against tabulated enthalpies (of metal halides, carbonyls and RuO₄), all four methods put the way from the gaseous precursor to the film too far uphill, by a mean 1.6 to 1.9 eV a molecule (47% to 57% of the mean size). Their spread doesn't show this error, and how it's shared among the steps is unknown.", "That check is of clean faces. Among spectators only two values were checked, water's binding among O on Ru and CO's barrier to burning among O on Rh (with 0.44 of a layer, against the measured 0.5), and the mean absolute error was 0.18 eV (20% of the mean size) in rev-vdW-DF2, 0.33 (37%) in r²SCAN+rVV10, 0.18 (21%) in optB88-vdW and 0.27 (30%) in RPBE. These are too few for a pass.", "A lower arrangement may exist. A fragment that is no step's reactant has seldom had such a start.", "Of 161 random states and tops on covered faces, a search twice as long from another seed found one lower by over 0.1 eV for 29 (18%), by 1.12 eV at most, and only a higher one for 25. It found one for 1 of the 2 that had none.", "In 14 random cases with no spin in the narrower cells, VASP's r²SCAN+rVV10 gave the saddles' heights over their two ends within 0.008 eV of this program's on average (1.0% of their mean size), and 0.04 eV at worst."], "search": "The learned potential PET-MAD relaxed 56 starts, and then 32 changes to the lowest. The starts brought the free molecule down onto the layer or into a hole in it, or took its poses from the clean face, so a lower form may lie behind a barrier. Another learned potential relaxed the lowest again. DFT relaxed 6 of the proposed structures.", "reaction": "Al(CH3)3(g) → Al(CH3)3*", "its_energy_eV": {"covered": {"rev-vdW-DF2": -1.22, "r²SCAN+rVV10": -1.48, "optB88-vdW": -1.27, "RPBE": 0.53, "range": "2.01 eV, 179% of their mean size (0.26 eV without RPBE)", "signs": "differ, but only by RPBE's"}, "clean": {"rev-vdW-DF2": -1.86, "r²SCAN+rVV10": -2.34, "optB88-vdW": -1.74, "RPBE": -0.36}}, "rise_from_the_clean_face_eV": {"rev-vdW-DF2": 0.64, "r²SCAN+rVV10": 0.86, "optB88-vdW": 0.47, "RPBE": 0.89, "range": "0.42 eV, 59% of their mean size (0.39 eV without RPBE)", "signs": "agree"}, "entrance": "PET-MAD pressed the molecule through the layer onto the slab and lifted it off in several ways, and DFT relaxed only the highest point of the lowest one or two, with the height of its centre held and springs that keep its bonds from stretching far, which can raise it. A point whose layer then moved by over 0.8 Å is passed over, so the easiest way in may be lower. It lay 4.1 Å from the slab, and at -0.25 eV against the free molecule in rev-vdW-DF2. So no clear barrier over the gas was seen, but the potential may hide one further in.", "in_rev-vdW-DF2": {"bonded": "Al to 3 Ru; C to 1 Ru (×2)", "bonded_on_the_clean_face": "Al to 3 Ru; C to 1 Ru (×3)", "bonds_to_the_slab_Å": {"Al1–Ru(s)": [2.55, 2.62, 2.62], "C6–Ru(s)": [2.29], "C10–Ru(s)": [2.3]}, "own_bonds_Å": {"Al1–C2": 1.97, "Al1–C6": 2.13, "Al1–C10": 2.12}, "bader_charge_e": 0.56, "bader_charges_e": {"Al1": 2.17, "C2": -0.69, "C6": -0.58, "C10": -0.6}, "work_function_eV": {"the_layer_alone": 5.26, "with_it": 5.13}, "wavenumbers_cm-1": "94 106 130 136 162 187 208 211 231 245 267 307 414 436 490 517 613 652 672 694 709 1164 1178 1201 1338 1346 1383 1391 1398 1413 2840 2852 2927 2979 2981 3003 3022 3024 3029", "to_the_nearest_spectators_Å": ["H7–Cl(l) 2.68", "H11–Cl(l) 2.70", "H8–Cl(l) 2.82"], "structure_Å": "Al1 0.00 0.00 2.08; C2 1.08 -0.66 3.59; H3 0.60 -0.38 4.54; H4 2.09 -0.24 3.57; H5 1.16 -1.76 3.55; C6 -1.88 -0.96 2.34; H7 -2.96 -1.10 2.21; H8 -1.89 -0.15 3.10; H9 -1.48 -1.88 2.78; C10 -0.13 2.10 2.35; H11 -0.51 3.12 2.20; H12 -0.86 1.72 3.10; H13 0.86 2.20 2.82; Ru(s) -1.55 -0.69 0.09; Ru(s) 1.23 -0.70 -0.04; Ru(s) -0.16 1.70 0.09; Cl(l) -5.62 -1.22 1.95; Cl(l) -2.07 5.32 2.02; Cl(l) -3.56 1.95 2.24"}, "doubts": ["Some of these results are doubtful; see the notes after them."], "notes_on_the_results": {"doubts": ["In rev-vdW-DF2 2 of 5 starts of Al(CH3)3* on the clean face didn't stay as they were. The lowest of those became Al(CH3)* + 2 CH3*, 0.56 eV below the given state, which may be short-lived."]}, "run_times": ["a search for a fragment's layers with the learned potential PET-MAD (77 atoms): 969 s on 16 vCPUs (AMD EPYC).", "anneals by molecular dynamics, and relaxations with a learned potential, and not DFT (70 atoms): 92 s on one shared H100.", "relaxations with a learned potential, and not DFT, 2 runs (70 to 83 atoms): 1 to 2 s each on one shared H100.", "rev-vdW-DF2 relaxation of a slab in our DFT code, 10 runs (70 to 83 atoms): 33 to 208 s each on 16 vCPUs (AMD EPYC, Intel Xeon).", "rev-vdW-DF2 single point on a slab in our DFT code, with a search for lower electronic states, 8 runs (70 to 83 atoms): 26 to 478 s each on 16 vCPUs (AMD EPYC, Intel Xeon).", "a search for a fragment's poses with the learned potential PET-MAD (77 atoms): 966 s on 16 vCPUs (Intel Xeon).", "a search for a fragment's poses among spectators with the learned potential PET-MAD (83 atoms): 844 s on 16 vCPUs (Intel Xeon).", "r²SCAN+rVV10 single point on a slab in our DFT code, with a search for lower electronic states, 4 runs (70 to 83 atoms): 141 to 375 s each on 16 vCPUs (AMD EPYC, Intel Xeon).", "optB88-vdW single point on a slab in our DFT code, with a search for lower electronic states, 4 runs (70 to 83 atoms): 41 to 72 s each on 16 vCPUs (AMD EPYC).", "RPBE single point on a slab in our DFT code, with a search for lower electronic states, 4 runs (70 to 83 atoms): 38 to 168 s each on 16 vCPUs (AMD EPYC, Intel Xeon).", "rev-vdW-DF2 force constants of an adsorbate by finite differences in our DFT code, 3 runs (83 atoms): 487 to 1,548 s each on 16 vCPUs (AMD EPYC, Intel Xeon).", "rev-vdW-DF2 relaxation with a molecule's height held in our DFT code, with the learned potential PET-MAD choosing the steps, 2 runs (83 atoms): 89 to 337 s each on 16 vCPUs (AMD EPYC, Intel Xeon)."]}